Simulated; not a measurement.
{"formula": "Mn2VS6", "space_group": "C2/m", "property": "altermagnetism and spin splitting", "method": {"name": "r²SCAN+rVV10", "program": "dft", "known_error": "Its classing of a given order agreed with a second analysis for all 137 antiferromagnets in our tests, so it is as sure as the calculated order and structure."}, "notes": ["These values belong to the calculated collinear order, which may well not be the real one, and another order would have others.", "In the calculated order, spins are opposed in all of the Mn–V pairs at 3.23 Å and in none of the Mn–Mn pairs at 3.28 Å. The real crystal's pattern can be another.", "The remaining notes are on the crystal's structure and ground state.", "Without a U, r²SCAN+rVV10 can turn an insulating sulfide or selenide with moments into a metal, as r²SCAN did GaV₄S₈ in our tests, though most such metals had no gap in HSE06 either.", "r²SCAN+rVV10 can give a metal moments that are too large, or that the real one lacks, and can choose the wrong order."], "caution": "The crystal's structure or ground state is in some doubt; see the notes after the results.", "structure": {"cell": {"a": 15.061, "b": 3.283, "c": 6.98, "beta": 108.53}, "sites": [["Mn", "4i", 0.3358, 0, 0.6735], ["V", "2a", 0, 0, 0], ["S", "4i", 0.1663, 0, 0.0937], ["S", "4i", 0.1721, 0, 0.567], ["S", "4i", 0.4976, 0, 0.7542]], "relaxed_in": "r²SCAN+rVV10", "starting_structure": "a calculated one from the Alexandria database"}, "values": {"is_altermagnet": false, "largest_spin_moment_within_a_sphere_μB": 2.8}, "ground_state": {"method": "r²SCAN+rVV10", "program": "dft", "energy_above_hull_meV_per_atom": 35, "magnetic_order": "antiferromagnetic", "kind_of_order_is_decided_in_this_method": false}, "notes_on_the_results": {"notes": ["It isn't an altermagnet, since a translation takes one spin's atoms to the other's, which makes the two spins' bands the same at every k-point. None of the orders that were searched is one.", "The remaining notes are on the crystal's structure and ground state.", "The magnetic order is undecided, since the lowest states are too close to rank with confidence."]}}